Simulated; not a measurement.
{"formula": "CaMo2O7", "space_group": "P2_1", "property": "electronic permittivity and Born charges", "method": {"name": "HSE06 perturbation theory, with the ions held, on the structure from r²SCAN", "program": "dft", "known_error": "In our tests of HSE06 on 19 crystals without moments, the electronic permittivity was typically 2% from the measured one, and at worst 35% too low."}, "notes": ["The indices and the reflectance, at normal incidence, hold well below the gap and above the vibrations, and the polarisability is by Clausius and Mossotti's relation. A single permittivity is a mean over directions, and the single index and the reflectance follow from the mean electronic permittivity. The principal indices are listed lowest first, and the birefringence is their spread.", "Tensors have x along a and y in the plane of a and b, and a Born tensor is that of the atom at its site's listed position, with a row for each direction of the field. An element's sites are numbered in the structure's order.", "The structure's stability wasn't tested in HSE06.", "The remaining notes are on the crystal's structure and ground state.", "In a wide-gap oxide of Ti, V, Nb, Ta, Mo or W, the gap in r²SCAN is typically 0 to 15% below the measured edge of absorption, by our tests."], "structure": {"cell": {"a": 6.99, "b": 7.333, "c": 7.359, "beta": 100.93}, "sites": [["Ca", "2a", 0.1264, 0, 0.0391], ["Mo", "2a", 0.2429, 0.1082, 0.5648], ["Mo", "2a", 0.3541, 0.5095, 0.0878], ["O", "2a", 0.1019, 0.0457, 0.7267], ["O", "2a", 0.1699, 0.9959, 0.3533], ["O", "2a", 0.1865, 0.6843, 0.012], ["O", "2a", 0.2056, 0.3163, 0.0663], ["O", "2a", 0.2274, 0.3369, 0.5315], ["O", "2a", 0.4765, 0.9905, 0.0546], ["O", "2a", 0.4925, 0.548, 0.3247]], "relaxed_in": "r²SCAN", "starting_structure": "a calculated one from the Alexandria database"}, "values": {"electronic_permittivity": 2.68, "refractive_index": 1.64, "principal_refractive_indices": [1.605, 1.613, 1.688], "birefringence": 0.083, "reflectance_below_the_gap": 0.058, "electronic_polarisability_Å3_per_formula_unit": 15.8, "electronic_permittivity_tensor": [[2.69, 0, 0.12], [0, 2.58, 0], [0.12, 0, 2.76]], "born_charges_e": [{"site": "Ca", "mean": 2.92, "tensor": [[3.0, -0.02, -0.12], [0.03, 2.63, 0.09], [-0.11, -0.16, 3.12]]}, {"site": "Mo1", "mean": 3.76, "tensor": [[3.54, -0.14, 0.16], [-0.04, 3.31, -0.08], [0.7, -0.09, 4.44]]}, {"site": "Mo2", "mean": 4.0, "tensor": [[4.38, 0.17, 0.93], [0.04, 3.73, 0.11], [0.35, 0.17, 3.9]]}, {"site": "O1", "mean": -1.5, "tensor": [[-1.62, -0.33, 0.89], [-0.36, -0.73, 0.38], [0.88, 0.5, -2.16]]}, {"site": "O2", "mean": -1.65, "tensor": [[-0.75, -0.01, 0.02], [-0.1, -1.01, -0.79], [-0.21, -1.0, -3.2]]}, {"site": "O3", "mean": -1.69, "tensor": [[-1.96, 0.94, -0.47], [1.09, -2.26, 0.39], [-0.41, 0.45, -0.84]]}, {"site": "O4", "mean": -1.61, "tensor": [[-1.71, -1.0, -0.18], [-1.09, -2.36, -0.16], [-0.21, -0.27, -0.77]]}, {"site": "O5", "mean": -1.02, "tensor": [[-0.57, 0.07, -0.04], [0.01, -1.99, 0.25], [-0.07, 0.38, -0.5]]}, {"site": "O6", "mean": -1.29, "tensor": [[-2.03, -0.09, 0.76], [-0.12, -0.7, 0.18], [0.91, 0.12, -1.15]]}, {"site": "O7", "mean": -1.92, "tensor": [[-2.28, -0.59, -1.94], [-0.6, -0.63, -0.52], [-1.83, -0.59, -2.85]]}]}, "ground_state": {"method": "r²SCAN", "program": "dft", "energy_above_hull_meV_per_atom": 98, "magnetic_order": "none"}, "run_times": {"this_property": ["HSE06 single point (20 atoms, 8 k-points): 27 s on 16 vCPUs (AMD EPYC).", "HSE06 DFPT permittivity and Born charges with their ground state (20 atoms, 8 k-points): 5.5 min on 16 vCPUs (AMD EPYC).", "Together these used 95 vCPU-minutes."]}}